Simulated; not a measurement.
{"formula": "MgZn7O8", "space_group": "Cm", "property": "point defect", "of": {"defect": "interstitial Mg"}, "method": {"name": "HSE06 supercell at one k-point, with the atoms held where r²SCAN left them after a search in PBEsol, and corrected for its size", "program": "VASP 6.6.1, with our DFT code for the band gap and the permittivities, and pydefect 0.10.1 for the correction", "known_error": "This sort of defect wasn't checked systematically, but donors' levels deeper than 0.1 eV were 0.3 eV from measured ones on average, and anion vacancies' 0.5 eV."}, "notes": ["Charges from +2 to 0 were calculated, in a supercell of 64 atoms whose images lie 10.0 Å apart. There, at one mean-value k-point, away from Γ, VASP relaxed five defect structures with PBEsol, and then, with r²SCAN, the best at each charge that the defect held. A relaxation stops, often at its first step in the second functional, once it is predicted to gain under 4 meV more in the first or 8 meV in the second, and that gain is counted. One that runs out of steps may have up to 50 meV left. The size correction (after Kumagai and Oba) uses a static permittivity of 8.2 to 9.1 by axis.", "Only its likeliest places were calculated, so a lower one may have been missed. Only the nearest neighbours are listed, so longer bonds may be left out.", "The remaining notes are on the crystal's structure and ground state.", "The gap of an oxide of Zn, Cd, In or tetravalent Sn in r²SCAN is often half the real one."], "caution": "Some of these results are doubtful; see the notes after them.", "structure": {"cell": {"a": 10.398, "b": 6.478, "c": 7.649, "beta": 132.82}, "sites": [["Mg", "2a", 0, 0, 0], ["Zn", "2a", 0.0854, 0, 0.6678], ["Zn", "2a", 0.5023, 0, 0.0019], ["Zn", "2a", 0.5832, 0, 0.6656], ["Zn", "4b", 0.2499, 0.2514, 0.4994], ["Zn", "4b", 0.3349, 0.2482, 0.167], ["O", "2a", 0.1894, 0, 0.9999], ["O", "2a", 0.2754, 0, 0.6672], ["O", "2a", 0.6926, 0, 0.0006], ["O", "2a", 0.775, 0, 0.6682], ["O", "4b", 0.0245, 0.2493, 0.166], ["O", "4b", 0.441, 0.2505, 0.5001]], "relaxed_in": "r²SCAN", "starting_structure": "an ordered model of a disordered alloy, made by putting other elements into a structure from the Materials Project or the Crystallography Open Database and relaxing it with the learned potential PET-OMat"}, "values": {"host_band_gap_eV": 2.82, "stable_charges": [2, 1, 0], "further_charges_may_be_stable": true, "transition_levels": [{"charges": "+2/+1", "above_valence_band_eV": 2.64, "below_conduction_band_eV": 0.18, "kind": "shallow donor"}, {"charges": "+1/0", "above_valence_band_eV": 2.77, "below_conduction_band_eV": 0.04, "kind": "shallow donor"}]}, "ground_state": {"method": "r²SCAN", "program": "our DFT code", "energy_above_hull_meV_per_atom": 12, "magnetic_order": "none"}, "notes_on_the_results": {"notes": ["VASP then ran HSE06 on two of the defect's structures and on the perfect cell, with the atoms held. Those are the states that were stable in r²SCAN or might become so, and the hybrid hasn't tested any other charge. The valence-band top is the perfect cell's highest level, moved by r²SCAN's step from its k-point to the true top, and the gap of 2.8 eV is HSE06's by our DFT code.", "As the Fermi level rises through the gap, the defect's charge goes from +2 to +1, then 0. (+2/+1) is shallow: no deeper state of its electron was found, and a hydrogen-like model with a calculated band mass of 0.23 free-electron masses binds it by roughly 0.18 eV. (+1/0) is shallow: no deeper state of its electron was found, and a hydrogen-like model with a calculated band mass of 0.23 free-electron masses binds it by roughly 0.044 eV. No negative state was found to be stable in the gap.", "Counting from the valence-band top, the study from r²SCAN's energies, in the same gap, has (+2/+1) shallow, about 0.18 eV from the conduction-band bottom by a hydrogen-like model; (+1/0) shallow, about 0.044 eV from the conduction-band bottom by a hydrogen-like model.", "At a charge of +2, it has 6 O at 2.01 to 2.23 Å, 2 Zn at 2.42 Å and 1 Mg at 2.44 Å.", "In HSE06 some of the charge is in a band at a charge of +1, so that state is left out.", "No run was made at a negative charge, since the search stops where PBEsol shows no level of the defect's own for more electrons, so such a state isn't ruled out.", "These further numbers aren't settled. A state at a charge of +1 isn't counted, since some of the charge is in a band. If it is counted, then by HSE06's own states, at +2 and +1, (+2/+1) lies 0.02 eV inside the conduction band. The energy of so spread an electron depends on the cell. At its one k-point, the perfect crystal's lowest empty level lies 0.96 eV above the conduction-band bottom, and the electron gains up to 0.17 eV by exchange with itself.", "A shallow level's depth isn't the hybrid's own, since the model takes its mass and permittivity from the study in r²SCAN. HSE06 often makes so wide a gap too narrow, by a few tenths of an eV or, in the widest, by over 2 eV, so levels may lie further from one edge or both than is given, and one just inside the true gap may be missed."]}, "run_times": {"this_property": ["Our DFT code, r²SCAN single point (16 atoms, 45 k-points): 9 s on 4 vCPUs (AMD EPYC 9R45).", "Our DFT code, HSE06 single point (16 atoms, 45 k-points): 49 s on 16 vCPUs (Intel Xeon 6975P-C).", "Our DFT code, r²SCAN single point with band energies (16 atoms, 100 k-points, bands at 4 k-points): 26 s on 4 vCPUs (Intel Xeon 6975P-C).", "Our DFT code, r²SCAN DFPT Γ-point phonons, permittivity and Born charges with their ground state (16 atoms, 96 k-points, 336-point k-mesh for the density and further k-points of its own for the field's response): 19 min on 4 vCPUs (Intel Xeon Platinum 8488C).", "pydefect, finite-size charge corrections, 6 runs: 2 to 3 s each on 4 vCPUs, summing to 15 s.", "Its runs, timed or not, include those on the perfect crystal, and the semilocal search for the defect's structures."]}}